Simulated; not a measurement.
{"material": "TiH₂ on 4H-SiC(0001)", "family": "contacts to silicon carbide", "design": {"semiconductor": "4H-SiC", "face": "(0001)", "contact": "TiH2"}, "name": "TiH₂ on 4H-SiC(0001)", "semiconductor": "4H-SiC", "semiconductor_face": "(0001)", "contact": "TiH2", "contact_structure": "relaxed from COD 2310984", "contact_space_group": "I4/mmm", "spin": "none, so any magnetic order is left out", "terminating_element": null, "segregated_element": null, "method": "Periodic cells of alternating semiconductor and contact, each with two interfaces and its own orientation of the contact, which takes the strain. The learned potential PET-MAD chose each cell's endings and arrangement. Our DFT code then relaxed all but the semiconductor's middle in r²SCAN (PAW, 480 eV). A barrier joins r²SCAN's Fermi level to the bulk's HSE06 band edges through the electrostatic potential in that middle, with spin–orbit coupling in the valence edge. It is the named face's, and the interface energy is the mean of that face's and the opposite one's. The interface energy is against the bulk semiconductor and the strained contact, whose strain energy is the learned potential's, at the chemical potentials given, which are in the middle of any range that is left free, and against the pure element for any added atoms. That with no reservoir has each cell at the potentials that favour it least, of those that the two crystals allow. A relaxation has settled once its forces are under 0.12 eV/Å and the next step promises under 0.03 eV, or once they are under 0.35 eV/Å and two steps have gained under 0.03 eV.", "check_against_measurements": {"summary": "This method failed its comparison with measurements on such contacts. Against 8 published barriers of cleanly laid or reacted contacts on bare 6H-SiC, it was 0.39 eV off (root mean square), and 0.18 eV too high on average. Seven more, on oxygen-covered 3C-SiC, were 0.71 eV too low. Over all 15, the difference between two contacts was 0.51 eV off, which is worse than the 0.41 eV of predicting none, and had the right sign in only 12 of 23 pairs that differ by 0.2 eV or more. Most compounds, and interface energies, are unchecked. The calculated gaps are 0.11 to 0.14 eV under the measured ones in Hara's thesis (Kyoto University). So these values are this method's, and aren't known to be a real contact's.", "properties": {}}, "notes": ["with one cell, the barrier is that of the arrangement found, and another search could give a different one", "on this polar face the barrier is rough, as the potential's slope in the semiconductor's middle is followed in a straight line to the face", "every interface is clean and at 0 K; the search lets the outer 3 to 4 Å of each crystal mix, which for a reactive metal can take up most or all of the contact, as that may be only 11 Å thick", "the search is short and can miss the lowest arrangement, and the barriers have no image lowering or band bending", "the k-mesh is shifted to leave out the zone's centre, so states at a band's very edge aren't sampled; a negative barrier means that the Fermi level lies in the band, and its size is rough", "VASP supplied the band edges' small steps from the k-mesh to the true extrema, and the spin–orbit shift", "the search could add or remove outer atoms, so the element that meets the contact needn't be the one that usually ends this face"], "caution": "Some of these results are doubtful; see the notes after them.", "electron_barrier_eV": 0.6, "hole_barrier_eV": 2.53, "hse06_band_gap_eV": 3.14, "interface_energy_J_per_m2": 0.91, "interface_energy_with_no_reservoir_J_per_m2": 1.59, "values_are": "means over the cells", "cells_without_a_result": 0, "barrier_standard_error_eV": 0.27, "barrier_standard_error_is": "from the 0.27 eV by which such a contact's cells usually scatter", "chemical_potentials_against_the_elements_eV": {"Si": -0.36, "C": -0.36, "Ti": -0.82, "H": -0.41}, "cells": [{"contact_face": "(101)", "contact_strains_percent": [1.4, -3.7], "area_angstrom2": 24.6, "formula": "C27H31Si27Ti18", "electron_barrier_eV": 0.6, "hole_barrier_eV": 2.53, "interface_energy_J_per_m2": 0.91, "rough_electron_barrier_at_the_opposite_face_eV": 0.23, "k_mesh": [6, 6, 1], "largest_force_eV_per_angstrom": 0.047, "relaxation_settled": true, "thickest_mixed_layer_angstrom": 0.0, "contact_atoms": 49, "contact_atoms_over_3.6_angstrom_from_the_semiconductors": 36, "structure_from_the_learned_potential": {"lattice_angstrom": [[0.0, 5.327, 0.0], [-4.614, -2.664, 0.0], [1.506, 2.636, 37.319]], "species": ["H", "H", "H", "Ti", "Ti", "Ti", "H", "H", "H", "H", "H", "H", "Ti", "Ti", "Ti", "C", "C", "C", "Si", "Si", "Si", "C", "C", "C", "Si", "Si", "Si", "C", "C", "C", "Si", "Si", "Si", "C", "C", "C", "Si", "Si", "Si", "C", "C", "C", "Si", "Si", "Si", "C", "C", "C", "Si", "Si", "Si", "C", "C", "C", "Si", "Si", "Si", "C", "C", "C", "Si", "Si", "Si", "C", "C", "C", "Si", "Si", "Si", "H", "Ti", "Ti", "Ti", "H", "H", "H", "H", "H", "H", "Ti", "Ti", "Ti", "H", "H", "H", "H", "H", "H", "Ti", "Ti", "Ti", "H", "H", "H", "H", "H", "H", "Ti", "Ti", "Ti", "H", "H", "H"], "cartesian_positions_angstrom": [[-1.529, 2.676, -15.218], [-3.067, 0.012, -15.218], [-4.605, -2.652, -15.218], [-3.069, 1.789, -14.531], [-1.531, -0.874, -14.531], [-4.607, -0.874, -14.531], [-3.068, -1.765, -13.865], [-1.53, 0.898, -13.865], [-4.606, 0.898, -13.865], [-4.611, -0.889, -12.624], [-3.073, 1.775, -12.624], [-1.535, 4.439, -12.624], [-3.073, 3.551, -11.962], [-1.535, 0.888, -11.962], [-4.611, 0.888, -11.962], [-3.075, -0.002, -10.423], [-1.537, 2.662, -10.423], [-4.613, 2.662, -10.423], [-3.075, 1.773, -9.741], [-4.613, -0.89, -9.741], [-1.537, 4.437, -9.741], [-3.076, 1.774, -7.874], [-4.614, -0.89, -7.874], [-1.538, 4.438, -7.874], [-4.614, 0.886, -7.231], [-1.538, 0.886, -7.231], [-3.076, 3.549, -7.231], [-1.537, 0.887, -5.354], [-3.075, -1.776, -5.354], [-4.613, 0.887, -5.354], [-4.613, -0.889, -4.716], [-1.538, 4.439, -4.716], [-3.075, 1.775, -4.716], [-4.614, -0.888, -2.836], [-1.538, 4.44, -2.836], [-3.076, 1.776, -2.836], [-3.076, 0.0, -2.205], [0.0, 0.0, -2.205], [-1.538, 2.664, -2.205], [-3.076, 0.0, -0.312], [0.0, 0.0, -0.312], [-1.538, 2.664, -0.312], [-4.614, -0.888, 0.312], [-1.538, 4.44, 0.312], [-3.076, 1.776, 0.312], [-4.614, -0.888, 2.199], [-1.538, 4.44, 2.199], [-3.076, 1.776, 2.199], [-1.538, 0.888, 2.83], [-3.076, -1.776, 2.83], [-4.614, 0.888, 2.83], [-1.538, 0.889, 4.733], [-3.075, -1.774, 4.733], [-4.613, 0.889, 4.734], [-4.613, -0.887, 5.343], [-1.538, 4.441, 5.343], [-3.075, 1.777, 5.343], [-1.54, 4.442, 7.25], [-4.614, -0.888, 7.25], [-3.074, 1.778, 7.25], [-1.535, 2.667, 7.861], [-4.614, 2.662, 7.861], [-3.079, 0.004, 7.861], [-1.526, 2.672, 9.775], [-4.616, 2.647, 9.776], [-3.092, 0.008, 9.776], [-3.056, 1.788, 10.374], [-4.616, -0.914, 10.374], [-1.561, -0.876, 10.374], [-4.61, 0.886, 11.978], [-3.055, -0.011, 12.384], [-4.61, -2.643, 12.385], [-1.553, 2.652, 12.386], [-3.074, 1.774, 13.14], [-1.539, 4.438, 13.141], [-4.612, -0.89, 13.141], [-3.084, -0.002, 14.327], [-0.005, 5.32, 14.328], [-1.54, 2.662, 14.328], [-1.549, 4.44, 14.993], [-3.078, 1.776, 14.993], [-0.007, 1.768, 14.994], [-0.008, 3.547, 15.664], [-1.545, 0.883, 15.668], [-3.083, 3.547, 15.668], [-1.554, 4.43, 16.922], [-3.09, 1.767, 16.922], [-0.015, 1.766, 16.922], [-1.555, 0.88, 17.586], [-3.093, 3.543, 17.586], [-0.017, 3.543, 17.582], [-0.017, 5.316, 18.256], [-1.554, 2.654, 18.256], [-3.094, -0.01, 18.256], [-1.558, 0.875, 19.514], [-3.096, 3.539, 19.514], [-0.02, 3.539, 19.512], [-1.559, 2.653, 20.187], [-3.098, -0.011, 20.187], [-0.022, 5.316, 20.187], [-0.022, 1.762, 20.857], [-1.56, 4.426, 20.857], [-3.097, 1.763, 20.857]]}, "structure_relaxed_in_r2scan": {"lattice_angstrom": [[0.0, 5.327, 0.0], [-4.614, -2.664, 0.0], [1.511, 2.642, 37.393]], "species": ["H", "H", "H", "Ti", "Ti", "Ti", "H", "H", "H", "H", "H", "H", "Ti", "Ti", "Ti", "C", "C", "C", "Si", "Si", "Si", "C", "C", "C", "Si", "Si", "Si", "C", "C", "C", "Si", "Si", "Si", "C", "C", "C", "Si", "Si", "Si", "C", "C", "C", "Si", "Si", "Si", "C", "C", "C", "Si", "Si", "Si", "C", "C", "C", "Si", "Si", "Si", "C", "C", "C", "Si", "Si", "Si", "C", "C", "C", "Si", "Si", "Si", "H", "Ti", "Ti", "Ti", "H", "H", "H", "H", "H", "H", "Ti", "Ti", "Ti", "H", "H", "H", "H", "H", "H", "Ti", "Ti", "Ti", "H", "H", "H", "H", "H", "H", "Ti", "Ti", "Ti", "H", "H", "H"], "cartesian_positions_angstrom": [[-1.529, 2.669, -15.248], [-3.067, 0.005, -15.248], [-4.605, -2.659, -15.248], [-3.067, 1.78, -14.559], [-1.529, -0.884, -14.558], [-4.605, -0.884, -14.559], [-3.068, -1.772, -13.853], [-1.53, 0.891, -13.853], [-4.606, 0.891, -13.853], [-4.611, -0.884, -12.63], [-3.073, 1.779, -12.63], [-1.536, 4.443, -12.63], [-3.074, 3.554, -11.911], [-1.536, 0.891, -11.911], [-4.612, 0.891, -11.911], [-3.076, 0.003, -10.393], [-1.538, 2.667, -10.393], [-4.614, 2.667, -10.393], [-3.076, 1.779, -9.758], [-4.613, -0.885, -9.758], [-1.538, 4.443, -9.758], [-3.076, 1.778, -7.872], [-4.613, -0.886, -7.872], [-1.537, 4.442, -7.872], [-4.613, 0.89, -7.244], [-1.538, 0.89, -7.244], [-3.075, 3.554, -7.244], [-1.538, 0.889, -5.35], [-3.076, -1.774, -5.35], [-4.613, 0.889, -5.35], [-4.613, -0.887, -4.725], [-1.538, 4.44, -4.725], [-3.075, 1.777, -4.725], [-4.614, -0.888, -2.836], [-1.538, 4.44, -2.836], [-3.076, 1.776, -2.836], [-3.076, 0.0, -2.205], [0.0, 0.0, -2.205], [-1.538, 2.664, -2.205], [-3.076, 0.0, -0.312], [0.0, 0.0, -0.312], [-1.538, 2.664, -0.312], [-4.614, -0.888, 0.312], [-1.538, 4.44, 0.312], [-3.076, 1.776, 0.312], [-4.614, -0.888, 2.199], [-1.538, 4.44, 2.199], [-3.076, 1.776, 2.199], [-1.538, 0.888, 2.83], [-3.076, -1.776, 2.83], [-4.614, 0.888, 2.83], [-1.539, 0.888, 4.721], [-3.077, -1.776, 4.721], [-4.615, 0.888, 4.724], [-4.615, -0.89, 5.35], [-1.54, 4.44, 5.35], [-3.076, 1.776, 5.35], [-1.542, 4.441, 7.237], [-4.615, -0.89, 7.237], [-3.075, 1.777, 7.237], [-1.536, 2.666, 7.871], [-4.616, 2.659, 7.871], [-3.082, 0.002, 7.871], [-1.522, 2.674, 9.757], [-4.617, 2.641, 9.757], [-3.098, 0.01, 9.756], [-3.049, 1.792, 10.389], [-4.617, -0.923, 10.389], [-1.571, -0.871, 10.389], [-4.616, 0.886, 11.881], [-3.054, -0.016, 12.353], [-4.617, -2.639, 12.352], [-1.564, 2.649, 12.352], [-3.073, 1.777, 13.131], [-1.547, 4.44, 13.132], [-4.617, -0.897, 13.131], [-3.087, -0.0, 14.302], [-0.007, 5.32, 14.302], [-1.541, 2.664, 14.302], [-1.552, 4.44, 14.975], [-3.079, 1.776, 14.975], [-0.008, 1.767, 14.975], [-0.009, 3.548, 15.651], [-1.547, 0.885, 15.66], [-3.085, 3.548, 15.66], [-1.553, 4.435, 16.92], [-3.09, 1.771, 16.92], [-0.015, 1.77, 16.92], [-1.554, 0.882, 17.586], [-3.092, 3.546, 17.586], [-0.016, 3.546, 17.583], [-0.016, 5.32, 18.267], [-1.553, 2.657, 18.267], [-3.092, -0.006, 18.267], [-1.554, 0.876, 19.524], [-3.092, 3.54, 19.524], [-0.016, 3.54, 19.522], [-1.554, 2.651, 20.205], [-3.092, -0.013, 20.205], [-0.016, 5.314, 20.205], [-0.017, 1.762, 20.889], [-1.555, 4.426, 20.889], [-3.092, 1.762, 20.889]]}}], "notes_on_the_results": {"notes": ["the search could add or remove atoms at the chemical potentials given, as if from a reservoir, and the interface energy includes what that gained; had the two crystals been their only source, with pure elements left over, the same cells would give 1.59 J/m², or less if those elements reacted in turn", "the learned potential has this contact's own cell up to 6% from r²SCAN's, so its choice of cells, and the strain energy that the interface energy rests on, are less sure"]}, "run_times": ["structure search with the learned potential PET-MAD, 2 runs (103 to 224 atoms): 577 to 1,200 s each on 16 vCPUs (AMD EPYC).", "r²SCAN relaxation in our DFT code (103 atoms): 119 s on 16 vCPUs (AMD EPYC).", "r²SCAN single point in our DFT code (103 atoms): 158 s on 16 vCPUs (AMD EPYC)."]}